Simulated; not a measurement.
{"formula": "BaAuAl3", "space_group": "Cmcm", "property": "orbital make-up of the electronic states", "method": {"name": "r²SCAN, with Löwdin's projections of the states", "program": "our DFT code", "known_error": "In our tests on 61 crystals, our DFT code and VASP agreed within 0.05 eV on a centre and 1 point on a share nine times in ten, but another choice of orbitals often changes a share by 10 to 60% of itself, and typically moves a centre by 0.1 eV, or by 0.3 for an early metal's d and 0.7 for a metal's p."}, "notes": ["Our DFT code projects the states on free atoms' orbitals, made orthogonal by Löwdin's method, and our own script averages over energy, so counts and shares are approximate.", "A shell's centre is the mean energy of the middle 80% of its filled states, over all its element's atoms, and its marks are the means around their 10% and 90% points. Its count includes its share of the bonds, so a formally empty shell has one too.", "Energies are from the Fermi level, and states are counted down to −12 eV, or −17 for Ba 5p and Al 3p. A shell may have gaps between its marks, so its centre is a mean and needn't be a level. Weight in a distant band can pull a mark far out, and the centre too.", "Densities of states are of both spins, and are converged to about 5%, except beside narrow peaks and in dips. Those at the Fermi level are averaged over about 0.1 eV, so beside a steep edge they take in its tail.", "The rest of the states lies in shells that aren't named, such as most elements' outer s, or in no orbital, as between the atoms. Most metals' empty p shells aren't projected on, so their neighbours' counts and shares take in part of that weight.", "The empty d shell of Ba is projected on for the shares, and not for the counts.", "The d shell of Ba is wide enough to take in part of the neighbours' states, so its weight at the Fermi level can be too high.", "These states are calculated without spin–orbit coupling, which would split Au 5d and Ba 5p."], "structure": {"cell": {"a": 6.474, "b": 11.237, "c": 6.282}, "sites": [["Ba", "4c", 0, 0.2419, 0.25], ["Au", "4c", 0, 0.884, 0.25], ["Al", "4c", 0, 0.6443, 0.25], ["Al", "8e", 0.2637, 0, 0]], "relaxed_in": "r²SCAN", "starting_structure": "a calculated one from the Open Quantum Materials Database"}, "values": {"filled_shells": {"Ba 5p": {"electrons_per_atom": 5.9, "centre_eV": -13.29, "lower_mark_eV": -13.4, "upper_mark_eV": -11.9}, "Au 5d": {"electrons_per_atom": 9.6, "centre_eV": -5.22, "lower_mark_eV": -6.0, "upper_mark_eV": -4.2}, "Al 3p": {"electrons_per_atom": 2.4, "centre_eV": -2.84, "lower_mark_eV": -7.4, "upper_mark_eV": -0.6}}, "states_at_the_fermi_level_per_eV_per_atom": 0.36, "mean_states_per_eV_per_atom_in_ranges_from_the_fermi_level": {"−1.5 to 0 eV": 0.5, "−0.3 to 0 eV": 0.36, "0 to 0.3 eV": 0.38, "0 to 1.5 eV": 0.31}, "shares_at_the_fermi_level_percent": {"Al 3p": 53, "Ba 5d": 26, "Au 5d": 4, "the rest": 16}, "states_at_the_fermi_level_per_eV_per_atom_of_its_element": {"Ba 5d": 0.47, "Au 5d": 0.078, "Al 3p": 0.31}}, "ground_state": {"method": "r²SCAN", "program": "our DFT code", "energy_above_hull_meV_per_atom": 0, "magnetic_order": "none"}, "notes_on_the_results": {"notes": ["Within 1.5 eV of the Fermi level the density of states, per eV and atom and averaged over about 0.1 eV, is highest (0.69) at −0.85 eV. It stays above half of that from −2.03 to +0.58 eV, which reaches beyond those 1.5 eV. Within 1.5 eV of the Fermi level it is lowest (0.22) at +1.15 eV."]}, "run_times": {"this_property": ["Our DFT code, r²SCAN single point with density of states, 2 runs (10 atoms, 294 k-points, 1,584-point k-mesh for the density of states): 22 to 28 s each on 16 vCPUs (AMD EPYC).", "Of these, the runs added for the analysis of the shells (methods run: r²SCAN) used 7.5 vCPU-minutes.", "Of these, the runs added for the analysis of the Fermi level (methods run: r²SCAN) used 5.9 vCPU-minutes.", "A calculation may also rest on runs that weren't added for it."]}}